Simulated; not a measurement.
{"formula": "Mn(PO4)(OH)", "space_group": "P-1", "property": "Bader charges", "method": {"name": "r²SCAN+U (U = 1.7 eV on Mn), with Bader's analysis of the density", "program": "our DFT code", "known_error": "In our tests on over 100 crystals, our DFT code's and VASP's mean charges of an element differed by 0.01 e in the median, and by about 0.3 e at most, in perchlorates, where our DFT code's match a calculation with all the electrons."}, "notes": ["Sites are numbered by element in the order of the structure's list, and are given only where an element's atoms differ by 0.05 e or more.", "A Bader charge is not an oxidation state: in a salt it's usually smaller, and in an alloy it also counts how the atoms share the space.", "Our own script averages the atoms' charges, and gives any maximum of the density on a bond between two like atoms of a non-metal or metalloid to those atoms.", "The remaining notes are on the crystal's structure and ground state.", "In our tests on oxides, the gap in r²SCAN with a U missed measured ones by 0.5 eV on average, and was about as often too wide as too narrow.", "r²SCAN+U can choose the wrong magnetic order, or give one to a crystal that really has none."], "values": {"mean_charges_e": {"Mn": 2.13, "H": 0.64, "P": 3.89, "O": -1.33}, "charges_of_unlike_sites_e": {"O1": -1.38, "O2": -1.09, "O3": -1.4, "O4": -1.4, "O5": -1.4}, "mean_basin_volumes_Å3": {"Mn": 6.5, "H": 1.7, "P": 2.7, "O": 13.8}}, "structure": {"cell": {"a": 5.094, "b": 5.094, "c": 7.023, "alpha": 106.29, "beta": 107.32, "gamma": 100.7}, "sites": [["Mn", "1a", 0, 0, 0], ["Mn", "1b", 0, 0, 0.5], ["H", "2i", 0.3102, 0.9294, 0.3028], ["P", "2i", 0.3231, 0.6742, 0.7553], ["O", "2i", 0.1096, 0.6876, 0.8689], ["O", "2i", 0.1032, 0.9103, 0.2547], ["O", "2i", 0.2461, 0.3721, 0.5935], ["O", "2i", 0.3193, 0.8931, 0.6383], ["O", "2i", 0.3694, 0.2467, 0.0848]], "relaxed_in": "r²SCAN+U (U = 1.7 eV on Mn)", "starting_structure": "a calculated one from the Alexandria database"}, "ground_state": {"method": "r²SCAN+U", "program": "our DFT code", "energy_above_hull_meV_per_atom": 9, "magnetic_order": "ferromagnetic"}, "notes_on_the_results": {"notes": ["The remaining notes are on the crystal's structure and ground state.", "The gap depends on the magnetic order: on the k-points of the final runs in r²SCAN+U, an order with opposed spins at +1.1 meV per Mn has a gap about 0.3 eV wider than the given order's."]}, "run_times": {"this_property": ["Our DFT code, r²SCAN+U single point with Bader charges (16 atoms, 288 k-points, spin-polarised): 55 s on 16 vCPUs (Intel Xeon)."]}}